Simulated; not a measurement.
{"material": "amorphous SiO₂/largely crystalline HfO₂ with an oxide layer of 75% Li and 25% Mo", "family": "dipole layers between amorphous silica and largely crystalline hafnia", "design": {"dopant": "Mo", "codopant": "Li", "share": 75}, "added_cations_1e14_per_cm2": {"Li": 5.44, "Mo": 1.81}, "method": "Learned potentials made this structure. NEP89 quenched the two films, and PET-MAD relaxed them, and then, with every mass set to 25 u, melted the middle of the stack at 5000 K, held it at 3200 K for 4.5 ps, cooled it to 1400 K in 9 ps and then to 100 K, and relaxed it. r²SCAN at 500 eV (PAW, Γ point, dipole correction) then relaxed it for up to 12 steps, towards 0.12 eV/Å. Atoms tagged 0 stayed where the potentials put them, and those tagged 2 moved as one body. The undoped stacks' and crystalline oxides' values were calculated beforehand in the DFT code, with the same PAW files. A threshold shift is the vacuum step of a blank, which is the same stack with a layer of HfO₂, less this stack's.", "check_against_measurements": "This method missed its check: for six elements, differences between mean shifts were 0.32 V off, where 0.25 was allowed and predicting no change gives 0.44. That supports a large change's direction, and not its size. The other quantities are unchecked. No measured shift was compared for Li. No measured shift was compared for Mo.", "limits": "There is no silicon channel, gate metal or fixed charge, and the layer was put at the interface by hand. The potentials have no explicit long-range electrostatics. PET-MAD's energies favour large dipoles more than r²SCAN's do, so it probably exaggerates differences between layers. The slab's free faces can set its gap. The melt's height is fixed by an assumed volume for each oxide, which the added thickness mostly repeats.", "note": "This is one small glass. Its step scatters from glass to glass by 0.6 to 1.2 V, depending on the layer, so only the mean of many is a prediction. A state's shares are as the DFT code divides it among the atoms, and another division would give other shares.", "zero_of_the_shifts": "The blank only adds HfO₂ to HfO₂, which should shift nothing, yet its vacuum step lies 0.26 ± 0.05 V from that of the stack with no layer, for an unknown cause. So the zero of these shifts is unsure by about that much, and those from the blank were mostly more negative than the measured ones.", "threshold_shift_of_all_cells_V": {"mean": -0.818, "standard_error": 0.082, "cells": 128, "mean_from_the_stack_with_no_layer": -0.553}, "r2SCAN": {"vacuum_step_hafnia_less_silica_eV": -1.419, "slab_gap_eV": 2.426, "highest_filled_state_shares": {"O": 0.96, "Si": 0.0, "Hf": 0.04, "Li": 0.0, "Mo": 0.0}, "lowest_empty_state_shares": {"O": 0.37, "Si": 0.0, "Hf": 0.03, "Li": 0.01, "Mo": 0.59}, "threshold_shift_V": -0.151, "largest_force_left_eV_per_angstrom": 0.05, "dopants": {"Li": {"effective_coordination_number": 3.01, "oxygen_bond_angstrom": 1.957, "share_of_its_oxygens_on_Si": 0.24, "share_of_its_oxygens_on_Hf": 0.76}, "Mo": {"effective_coordination_number": 4.17, "oxygen_bond_angstrom": 1.813, "share_of_its_oxygens_on_Si": 0.0, "share_of_its_oxygens_on_Hf": 0.78}}, "Si_O_Si_bridges": 42, "oxygens_on_one_Si": 12, "O_O_bonds": 0}, "structure_from_the_learned_potentials": {"cell_angstrom": [10.5, 10.5, 28.0], "elements": "O Si Si O O Si Si O O Si O O O O O O Si Si O O O O O Si O O O O O Si O O Si Si Si O O O O O Si O Si O O Si O Si O O O O O O Si Si Si O Si O Si O O O O O Si Si Si O O O O O O O Hf O O Hf Hf O Hf O Hf O O Hf O O O Hf O O Hf O Hf O O Hf O O O O Hf O O O Hf Hf O O O Hf O Hf O Hf O O O Hf O Hf O Hf O O O Hf O O Hf O O Hf O Hf O O O Hf O O O Li O O O Mo Li O O Li O O Mo Li Li Li O", "tags": "01110110100100100000110011110000010110001101001101000110001101001101100012212112121121211212222111121122221221122221211121122112121112212211212211111111111111111", "positions_angstrom": [[3.617, 1.126, 7.233], [9.54, 10.354, 12.989], [7.29, 10.216, 11.261], [8.033, 0.585, 10.111], [2.63, 7.328, 5.406], [7.063, 7.06, 11.538], [2.935, 1.597, 11.259], [6.095, 4.151, 5.644], [6.934, 6.791, 13.111], [1.507, 3.139, 6.029], [9.418, 0.23, 5.86], [2.023, 8.481, 9.791], [2.141, 4.634, 5.79], [0.182, 6.115, 5.852], [6.12, 2.813, 9.962], [10.441, 2.784, 5.697], [6.279, 2.517, 5.834], [1.749, 6.162, 6.182], [7.219, 9.412, 6.712], [8.988, 1.961, 7.783], [2.711, 0.039, 11.66], [7.935, 10.392, 12.729], [2.459, 2.173, 5.133], [8.832, 9.543, 6.813], [4.279, 2.359, 11.826], [4.302, 8.614, 10.851], [0.118, 6.847, 10.903], [1.981, 8.122, 12.325], [9.32, 8.074, 6.417], [2.61, 7.685, 8.502], [4.846, 8.746, 6.173], [6.202, 2.205, 7.433], [6.778, 5.261, 6.634], [0.357, 7.804, 12.203], [9.443, 6.507, 6.788], [10.423, 1.458, 9.882], [6.749, 2.991, 12.378], [1.699, 2.822, 7.624], [9.465, 6.393, 8.42], [7.808, 2.2, 5.382], [4.391, 8.124, 16.735], [5.731, 6.51, 10.755], [3.26, 8.761, 5.95], [9.923, 4.354, 10.201], [5.09, 1.649, 5.117], [9.194, 1.832, 6.158], [2.968, 1.529, 9.66], [2.75, 8.984, 11.167], [9.324, 9.931, 8.312], [8.198, 6.107, 10.868], [3.969, 6.852, 8.816], [2.619, 8.9, 7.428], [6.53, 4.688, 8.134], [10.182, 9.276, 11.949], [5.856, 2.128, 11.4], [3.077, 2.262, 8.26], [6.088, 8.315, 7.079], [6.265, 6.781, 6.589], [9.607, 5.92, 10.007], [1.855, 2.685, 11.727], [3.602, 1.123, 5.602], [5.877, 0.502, 11.349], [8.343, 5.433, 6.289], [1.749, 6.509, 7.79], [7.217, 8.607, 11.066], [9.675, 4.114, 12.865], [5.746, 3.326, 8.511], [9.212, 0.885, 9.013], [5.029, 7.601, 9.796], [5.972, 8.356, 8.712], [3.092, 10.142, 5.1], [4.138, 3.494, 8.36], [9.714, 7.205, 18.197], [0.394, 7.938, 20.877], [0.442, 9.69, 22.832], [9.648, 9.821, 14.539], [1.808, 9.688, 21.357], [3.925, 9.514, 15.905], [0.96, 8.12, 16.286], [7.057, 2.681, 21.375], [1.226, 7.899, 18.256], [5.646, 0.936, 20.887], [4.929, 0.688, 16.294], [2.584, 4.762, 16.393], [9.649, 4.432, 22.467], [5.814, 8.42, 17.449], [8.501, 9.686, 22.897], [2.117, 4.248, 18.203], [9.038, 1.114, 18.228], [8.168, 4.431, 21.088], [1.086, 3.305, 14.596], [7.057, 6.182, 21.375], [3.244, 9.686, 22.891], [8.503, 6.185, 22.897], [1.808, 2.687, 21.354], [3.131, 2.052, 16.406], [7.688, 7.851, 18.055], [4.732, 7.067, 15.548], [1.996, 2.452, 19.321], [7.06, 9.683, 21.371], [1.365, 9.8, 19.07], [7.37, 9.553, 19.261], [5.687, 2.681, 22.848], [5.642, 4.431, 20.889], [1.807, 6.188, 21.357], [2.923, 7.938, 21.073], [4.979, 4.713, 14.242], [8.172, 7.933, 21.084], [9.647, 7.934, 22.467], [4.326, 3.941, 15.955], [0.719, 2.913, 17.364], [5.643, 7.927, 20.888], [8.502, 2.681, 22.9], [9.649, 0.935, 22.466], [5.688, 6.18, 22.848], [9.01, 0.439, 16.209], [0.392, 4.437, 20.875], [6.978, 0.876, 18.657], [10.044, 1.342, 12.717], [7.767, 4.436, 14.673], [0.444, 2.687, 22.833], [10.471, 2.749, 11.362], [5.251, 2.262, 15.198], [4.39, 4.435, 22.469], [5.687, 9.684, 22.838], [0.514, 1.15, 18.674], [1.521, 5.984, 19.096], [2.926, 0.936, 21.071], [6.989, 0.667, 16.602], [4.39, 7.934, 22.469], [4.127, 3.905, 18.335], [7.053, 6.153, 19.144], [6.339, 6.115, 14.931], [2.922, 4.44, 21.073], [0.443, 6.185, 22.833], [5.987, 4.497, 18.734], [0.396, 0.941, 20.875], [4.392, 0.934, 22.468], [8.792, 9.096, 16.793], [6.983, 2.844, 19.203], [8.174, 0.934, 21.08], [9.724, 7.643, 15.516], [3.245, 2.687, 22.884], [3.245, 6.188, 22.888], [0.543, 0.516, 16.704], [7.919, 4.384, 11.886], [10.261, 7.267, 13.6], [9.347, 2.346, 15.367], [5.001, 0.966, 18.198], [9.497, 4.037, 14.648], [2.089, 9.316, 15.219], [10.07, 5.416, 15.579], [7.817, 6.928, 16.07], [4.554, 4.138, 12.58], [3.199, 7.746, 17.744], [1.784, 0.682, 14.541], [1.449, 1.962, 15.658], [3.781, 1.56, 19.4], [10.001, 5.734, 19.376], [6.485, 3.09, 14.148], [5.991, 4.807, 16.736]]}, "structure_after_r2SCAN": {"cell_angstrom": [10.5, 10.5, 28.0], "elements": "O Si Si O O Si Si O O Si O O O O O O Si Si O O O O O Si O O O O O Si O O Si Si Si O O O O O Si O Si O O Si O Si O O O O O O Si Si Si O Si O Si O O O O O Si Si Si O O O O O O O Hf O O Hf Hf O Hf O Hf O O Hf O O O Hf O O Hf O Hf O O Hf O O O O Hf O O O Hf Hf O O O Hf O Hf O Hf O O O Hf O Hf O Hf O O O Hf O O Hf O O Hf O Hf O O O Hf O O O Li O O O Mo Li O O Li O O Mo Li Li Li O", "tags": "01110110100100100000110011110000010110001101001101000110001101001101100012212112121121211212222111121122221221122221211121122112121112212211212211111111111111111", "positions_angstrom": [[3.617, 1.126, 7.233], [9.689, 10.417, 12.938], [7.396, 10.184, 11.296], [8.133, 0.579, 10.159], [2.63, 7.328, 5.406], [7.161, 7.006, 11.482], [3.053, 1.589, 11.275], [6.095, 4.151, 5.644], [7.075, 6.658, 13.049], [1.507, 3.139, 6.029], [9.418, 0.23, 5.86], [2.092, 8.524, 9.791], [2.141, 4.634, 5.79], [0.182, 6.115, 5.852], [6.124, 2.781, 9.95], [10.441, 2.784, 5.697], [6.279, 2.517, 5.834], [1.749, 6.162, 6.182], [7.219, 9.412, 6.712], [8.988, 1.961, 7.783], [2.833, 0.032, 11.671], [8.073, 10.304, 12.762], [2.459, 2.173, 5.133], [8.832, 9.543, 6.813], [4.396, 2.336, 11.876], [4.378, 8.567, 10.88], [0.166, 6.928, 10.834], [2.07, 8.092, 12.296], [9.32, 8.074, 6.417], [2.61, 7.685, 8.502], [4.846, 8.746, 6.173], [6.202, 2.205, 7.433], [6.778, 5.261, 6.634], [0.444, 7.864, 12.133], [9.443, 6.507, 6.788], [10.505, 1.468, 9.825], [6.967, 2.936, 12.342], [1.699, 2.822, 7.624], [9.465, 6.393, 8.42], [7.808, 2.2, 5.382], [4.657, 8.26, 16.624], [5.823, 6.487, 10.698], [3.26, 8.761, 5.95], [10.161, 4.4, 10.118], [5.09, 1.649, 5.117], [9.194, 1.832, 6.158], [3.031, 1.538, 9.673], [2.84, 8.984, 11.17], [9.324, 9.931, 8.312], [8.295, 6.032, 10.85], [3.969, 6.852, 8.816], [2.619, 8.9, 7.428], [6.53, 4.688, 8.134], [10.354, 9.371, 11.88], [5.98, 2.125, 11.414], [3.077, 2.262, 8.26], [6.088, 8.315, 7.079], [6.265, 6.781, 6.589], [9.695, 5.927, 9.98], [1.962, 2.671, 11.741], [3.602, 1.123, 5.602], [5.995, 0.486, 11.403], [8.343, 5.433, 6.289], [1.749, 6.509, 7.79], [7.327, 8.572, 11.067], [9.999, 4.225, 12.816], [5.746, 3.326, 8.511], [9.258, 0.887, 9.009], [5.059, 7.571, 9.788], [5.972, 8.356, 8.712], [3.092, 10.142, 5.1], [4.138, 3.494, 8.36], [9.991, 7.329, 18.233], [0.811, 8.03, 20.833], [0.859, 9.781, 22.788], [9.965, 9.925, 14.477], [2.225, 9.78, 21.313], [4.064, 9.586, 15.81], [1.224, 8.168, 16.266], [7.474, 2.773, 21.332], [1.575, 7.982, 18.222], [6.063, 1.028, 20.843], [5.436, 0.498, 16.284], [3.015, 4.71, 16.369], [10.066, 4.524, 22.424], [6.094, 8.889, 17.16], [8.918, 9.777, 22.853], [2.496, 4.316, 18.175], [9.49, 1.153, 18.23], [8.585, 4.523, 21.045], [1.438, 3.559, 14.554], [7.474, 6.274, 21.331], [3.661, 9.778, 22.847], [8.92, 6.277, 22.853], [2.225, 2.779, 21.31], [3.432, 2.03, 16.33], [8.036, 7.964, 17.989], [5.091, 7.1, 15.582], [2.434, 2.524, 19.274], [7.477, 9.775, 21.327], [1.785, 9.867, 19.041], [7.707, 9.632, 19.201], [6.104, 2.773, 22.804], [6.058, 4.522, 20.845], [2.224, 6.28, 21.313], [3.34, 8.03, 21.029], [5.258, 4.618, 14.314], [8.588, 8.025, 21.04], [10.064, 8.026, 22.423], [4.745, 3.775, 16.038], [1.06, 3.016, 17.361], [6.06, 8.018, 20.844], [8.919, 2.773, 22.857], [10.066, 1.026, 22.422], [6.105, 6.271, 22.804], [9.467, 0.515, 16.189], [0.808, 4.528, 20.832], [7.427, 0.993, 18.608], [10.048, 1.44, 12.639], [8.109, 4.417, 14.587], [0.861, 2.779, 22.789], [10.597, 2.792, 11.274], [5.633, 2.118, 15.211], [4.807, 4.527, 22.425], [6.103, 9.775, 22.794], [0.958, 1.219, 18.634], [1.88, 6.073, 19.027], [3.342, 1.027, 21.027], [7.495, 0.789, 16.583], [4.807, 8.026, 22.425], [4.528, 3.973, 18.334], [7.357, 6.283, 19.072], [6.614, 6.058, 14.94], [3.338, 4.532, 21.029], [0.86, 6.277, 22.79], [6.388, 4.567, 18.704], [0.813, 1.033, 20.831], [4.808, 1.026, 22.424], [9.136, 9.162, 16.721], [7.424, 2.948, 19.176], [8.591, 1.025, 21.037], [9.992, 7.694, 15.461], [3.662, 2.778, 22.84], [3.662, 6.28, 22.844], [1.002, 0.575, 16.673], [8.015, 4.519, 12.281], [10.312, 7.327, 13.513], [9.844, 2.414, 15.339], [5.441, 1.118, 18.103], [9.88, 4.112, 14.596], [2.179, 9.67, 15.398], [10.346, 5.526, 15.544], [8.076, 6.999, 16.045], [4.341, 4.063, 12.798], [3.555, 7.829, 17.718], [1.934, 0.929, 14.402], [1.767, 2.157, 15.595], [4.22, 1.61, 19.352], [10.374, 5.809, 19.328], [6.762, 3.028, 14.115], [6.431, 4.747, 16.703]]}, "run_times": ["melt and quench of 2 cells with the learned potential PET-MAD, 64 runs (161 atoms): 2,026 to 5,312 s each on 4 vCPUs (AMD EPYC, Intel Xeon).", "r²SCAN relaxation, 128 runs (161 atoms): 101 to 1,311 s each on 16 vCPUs (AMD EPYC, Intel Xeon).", "HSE06 single point, 4 runs (161 atoms): 416 to 1,036 s each on 16 vCPUs (AMD EPYC, Intel Xeon)."]}